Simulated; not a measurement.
{"formula": "LaPd4Sb", "space_group": "Cmmm", "property": "surface energy and work function", "of": {"face": "(1 1 0)", "termination": "half a plane of PdSb, with Pd at 0.79 Å beneath it as cut"}, "method": {"name": "r²SCAN on a slab", "program": "dft", "known_error": "In our r²SCAN tests, work functions were 0.2 eV too low on average and up to 0.7 (37 faces of 16 crystals), and five elements' mean surface energies within 21% of measurement; compounds' are untested."}, "notes": ["The surface stress is rough: in our test on one face of a metal, it went from 0.8 to 1.9 N/m with the mesh and the thickness.", "The cut leaves half of one plane on each side, and a face that ends in a whole plane can have very different values.", "The cut breaks 20.4 Pd–Pd (2.80 to 3.18 Å), 16.3 La–Pd (3.18 to 3.52 Å), 12.2 Pd–Sb (2.66 to 2.75 Å) and 8.1 La–Sb (3.63 Å) bonds per nm², for the two new faces together.", "The slab is bare and stoichiometric. A learned potential (PET-OMat) chose its cut and starting positions, from which r²SCAN relaxed it. A reconstruction may have been missed, and no other thickness was tried.", "The values leave out spin–orbit coupling."], "values": {"surface_energy_J_per_m2": 1.26, "work_function_eV": 4.7, "tensile_surface_stress_averaged_over_directions_N_per_m": 1.6, "outer_atoms_move_out_from_slab_middle_A": {"Sb": 0.04, "Pd": -0.42}}, "structure": {"cell": {"a": 5.596, "b": 9.062, "c": 4.61}, "sites": [["La", "2a", 0, 0, 0], ["Pd", "4f", 0.25, 0.25, 0.5], ["Pd", "4i", 0, 0.3338, 0], ["Sb", "2c", 0.5, 0, 0.5]], "relaxed_in": "r²SCAN", "starting_structure": "a guess, made by putting other elements into another crystal's structure, and relaxing or resizing it with learned potentials", "slab": {"atoms": 36, "thickness_A": 14.3, "surface_cell": {"a": 5.33, "b": 9.22, "gamma": 90.0}}}, "ground_state": {"method": "r²SCAN", "program": "dft", "energy_above_hull_meV_per_atom": 0, "magnetic_order": "none"}, "notes_on_the_results": {"notes": ["Another cut of this face gives 1.26 J/m², as the mean of its two sides.", "Another cut of this face gives 1.24 J/m², as the mean of its two sides."]}, "run_times": {"this_property": ["The learned potential PET-OMat, first guess at the structure, which DFT may not use (6 atoms): 6 s on 4 vCPUs (Intel Xeon).", "The learned potential PET-OMat, screening and relaxations of candidate slabs, 4 runs (at most 112 atoms): from 39 s (1 face) to 3.8 min (12 faces) on 16 vCPUs, summing to 6.0 min.", "r²SCAN relaxation in a fixed cell, 6 runs (cell with vacuum): from 20 s (18 atoms, 49 k-points, 4 steps) to 2.3 min (36 atoms, 25 k-points, 6 steps) on 16 vCPUs, summing to 6.2 min.", "r²SCAN single point, 11 runs: from 10 s (6 atoms, 1,848 k-points) to 1.7 min (36 atoms, 66 k-points, cell with vacuum) on 16 vCPUs, summing to 9.6 min.", "Together these used 5.8 vCPU-hours.", "These runs were for 6 cuts of its faces together."]}}